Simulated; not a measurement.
{"title": "Further dissociation, on bare Co(0001): first ZnEt₂ dissociates at its bond to Et; and in this step the fragment gives Et to the face", "sort": "further dissociation", "process": "Steps of this sort occur in chemical vapour and atomic layer deposition. These molecules and this surface are one of many combinations that were calculated for comparison, and need not be a working process.", "equation": "ZnEt* → Zn* + Et*", "notation": "A star marks what is bound to the surface. Et is ethyl.", "surface": "bare Co(0001), carrying the product of ZnEt₂ → ZnEt* + Et*. Its Zn atom is bonded to three Co of the face's own", "molecules": ["ZnEt₂, diethylzinc (DEZ)"], "series": [{"series": "on several surfaces: first ZnEt₂ dissociates at its bond to Et; and in this step the fragment gives Et to the face", "what_changes": "the surface", "here": "bare Co(0001)"}, {"series": "on bare Co(0001): ZnEt₂ loses one Et after another, the first as it arrives from the gas", "what_changes": "the number of ligands already lost", "here": 1}], "method": {"slab": "The slab was cut from the bulk crystal, with 4 atomic layers. The lowest 2 are held at the bulk's places. The cell has r²SCAN+rVV10's own lattice constants. For this record DFT relaxed all but the 32 held atoms of the slab's 79 (Co₆₄ZnC₄H₁₀), in a periodic cell of 9.85 by 9.85 Å at 120° (0.84 nm²) that is 25 Å high.", "dft": "Plane-wave PAW DFT in our DFT code, with a cutoff of 510 eV (around which the plane waves fade out), a 3×3 mesh of k-points shifted from Γ by 0.5 and 0.5 of a step, Gaussian smearing of 0.2 eV and a dipole correction. Structures were converged on r²SCAN+rVV10's own forces, to 0.03 eV/Å unless a doubt says otherwise, by our optimiser, in which a learned potential only chooses the next point. Each energy is then a single point with a search for lower electronic states, magnetic ones included. That search keeps the metal's magnetic order.", "search": "Paths were searched with the potential PET-OMat (PET-OMat-S 1.0, learned from PBE with spin), with D3(BJ) added. From 3 choices of reacting atoms it relaxed 214 poses with the bonds half made, tried to climb from 26 of them to saddles, and drove the bonds from 20 other starts, and found 44 paths, repeats included. A second learned potential made 149 further searches for saddles. The path that is given began as the second potential's proposal. 7 of the lowest paths were then tried in DFT. The record gives one that runs downhill from the gas if there is one, and otherwise the lowest, preferring those without side reactions. Each saddle has a negative curvature in DFT, and was followed down on both sides. A lower path, or another reaction altogether, may exist.", "zero_point_terms": "They are harmonic, from the vibrations of 11 atoms at and around the reacting bonds, with all the others held. Each is for r²SCAN+rVV10's own states, and needn't suit a method whose value is between others."}, "known_errors": ["This sort of step hasn't been checked against measurements. Where 17 of our saddles' energies from the gas were set against experiments, mostly for small molecules on silicon and metals, r²SCAN+rVV10 was off by 0.38 eV on average (70% of their mean size), and too low in 16. On the same structures the error was 0.30 eV (55%) in rev-vdW-DF2, 0.28 eV (51%) in RPBE.", "In 97 random steps of this kind, searched with one potential, a second search with twice the tries found a path more than 0.1 eV lower, or one with no barrier, in 16, where barriers averaged 0.9 eV. Three slower ones hadn't ended, and neither search can find a mechanism that wasn't among its routes.", "On our structures, mostly of non-metals, VASP's single points repeated 133 of r²SCAN+rVV10's barriers to 0.008 eV on average (1% of their mean size), and 159 reaction energies to 0.012 eV (1%). A finer k-mesh moved such values by under 0.01 eV on average (under 1%), and by 0.17 eV at most.", "Energies are electronic ones, extrapolated to no smearing, with no zero-point, thermal or entropy terms and no spin–orbit coupling. They hold for this slab and coverage, and the slab's size wasn't varied for this case."], "reacting_bonds": {"site_and_mechanism": "towards a Co atom bonded to nine Co and one Zn", "bonds_to_break": ["Zn65–C67"], "pairs_that_the_search_drew_together": ["C67–Co57"]}, "outcome": "One saddle was found on the path.", "values": [{"quantity": "barrier", "definition": "The energy of the saddle less that of the surface before the step.", "eV": {"r²SCAN+rVV10": 0.96, "rev-vdW-DF2": 0.87, "RPBE": 1.19}, "agreement": "The slab's 2 methods with dispersion span 0.09 eV, or 9% of r²SCAN+rVV10's value.", "zero_point_term_to_add_eV": {"r²SCAN+rVV10": -0.06}}, {"quantity": "reverse barrier", "definition": "The energy of the saddle less that of the path's end.", "eV": {"r²SCAN+rVV10": 0.72, "rev-vdW-DF2": 0.64, "RPBE": 0.42}, "agreement": "The slab's 2 methods with dispersion span 0.08 eV, or 11% of r²SCAN+rVV10's value.", "zero_point_term_to_add_eV": {"r²SCAN+rVV10": -0.01}}, {"quantity": "reaction energy", "definition": "The energy of the path's end less that of the surface before the step. It's negative where the step releases energy. The product is the minimum in which this path ends, and may not be the lowest.", "eV": {"r²SCAN+rVV10": 0.23, "rev-vdW-DF2": 0.23, "RPBE": 0.76}, "zero_point_term_to_add_eV": {"r²SCAN+rVV10": -0.04}}, {"quantity": "reaction energy to the lowest product found", "definition": "The same equation's energy, to the lowest product of a separate search over sites and conformers, which a learned potential proposed and DFT relaxed. No path to that product was calculated. This case's series take this value. Its route or site, before it relaxed: towards a Co atom bonded to nine Co and one Zn. In it Zn65 is bonded to Co61, Co57 and Co60; C67 is bonded to H72, H71, C66, Co54, Co59 and Co58.", "eV": {"r²SCAN+rVV10": 0.12, "rev-vdW-DF2": 0.11, "RPBE": 0.69}}], "rate_constants": {"about": "log₁₀ of rates in s⁻¹ over one saddle at one site, by harmonic transition-state theory. Each takes its method's energies, and r²SCAN+rVV10's quantum vibrations of the atoms that the zero-point terms cover, with those under 50 cm⁻¹ raised to that. The spread is that of the methods with dispersion. It isn't the whole error, since tunnelling, other paths, anharmonic motion and the other atoms' entropy are left out. None is given where a barrier is too low for the theory, or from a molecule that the method binds by under 3kT. They haven't been checked against measurements, and aren't rates of growth or etching.", "tables": [{"of": "From the surface before the step over the saddle.", "rates": [{"celsius": 100, "log10_per_second": {"r²SCAN+rVV10": 0.2, "rev-vdW-DF2": 1.4, "RPBE": -2.9}, "spread_in_decades": 1.2}, {"celsius": 200, "log10_per_second": {"r²SCAN+rVV10": 2.8, "rev-vdW-DF2": 3.7, "RPBE": 0.3}, "spread_in_decades": 0.9}, {"celsius": 300, "log10_per_second": {"r²SCAN+rVV10": 4.5, "rev-vdW-DF2": 5.3, "RPBE": 2.5}, "spread_in_decades": 0.8}, {"celsius": 400, "log10_per_second": {"r²SCAN+rVV10": 5.7, "rev-vdW-DF2": 6.4, "RPBE": 4.0}, "spread_in_decades": 0.7}]}, {"of": "Backwards from the path's end over the saddle.", "rates": [{"celsius": 100, "log10_per_second": {"r²SCAN+rVV10": 3.3, "rev-vdW-DF2": 4.4, "RPBE": 7.3}, "spread_in_decades": 1.1}, {"celsius": 200, "log10_per_second": {"r²SCAN+rVV10": 5.4, "rev-vdW-DF2": 6.2, "RPBE": 8.5}, "spread_in_decades": 0.8}, {"celsius": 300, "log10_per_second": {"r²SCAN+rVV10": 6.7, "rev-vdW-DF2": 7.4, "RPBE": 9.3}, "spread_in_decades": 0.7}, {"celsius": 400, "log10_per_second": {"r²SCAN+rVV10": 7.7, "rev-vdW-DF2": 8.3, "RPBE": 9.9}, "spread_in_decades": 0.6}]}]}, "states": {"about": "All of these are r²SCAN+rVV10's, unless a key names another method. An atom's number is its place in the cell, and a bonded neighbour is any atom within about 1.3 times the sum of the covalent radii, which at a saddle can be a mere contact. Energies count from the surface before the step, with any arriving gas far away. An imaginary wavenumber is from DFT's curvature along a direction that the optimiser's model gave, so its size is a lower limit. Atoms' moments are Hirshfeld's. A d band's centre is taken from 10 eV below the Fermi level to 5 eV above. The dipole is the whole cell's, and is positive where its positive end is on top.", "in_order": [{"state": "the surface before the step", "is": "a minimum", "energy_eV": 0.0, "lengths_Å": {"Zn65–C67": 1.96, "C67–Co57": 4.25}, "bonded_neighbours_Å": {"Co57": "9 Co at 2.41 to 2.46, Zn65 2.51", "Zn65": "C67 1.96, Co58 2.49, Co57 2.51, Co53 2.53", "C67": "H72 1.09, H71 1.09, C66 1.53, Zn65 1.96"}, "bader_charges_e": {"Co57": -0.09, "Zn65": 0.46, "C67": -0.28}, "moments_muB": {"cell": 114.61, "Co57": 1.71, "Zn65": -0.06, "C67": -0.03}, "work_function_eV": 4.32, "d_band_centres_from_the_fermi_level_eV": {"Co57": -1.82, "Zn65": -6.77}, "cell's_moment_by_method_muB": {"r²SCAN+rVV10": 114.6, "rev-vdW-DF2": 105.8, "RPBE": 106.8}, "dipole_e_Å": 0.39}, {"state": "the path's start", "is": "a minimum", "energy_eV": -0.01, "lengths_Å": {"Zn65–C67": 1.96, "C67–Co57": 4.76}, "other_bonds_since_the_reactants": "Co54–Zn65 formed, and Co57–Zn65 parted"}, {"state": "the saddle", "is": "a saddle", "energy_eV": 0.96, "lengths_Å": {"Zn65–C67": 2.49, "C67–Co57": 2.08}, "imaginary_wavenumber_per_cm": 97, "bonded_neighbours_Å": {"Co57": "C67 2.08, 9 Co at 2.47 to 2.71, Zn65 2.75", "Zn65": "Co53 2.37, Co58 2.38, Co54 2.58, Co57 2.75", "C67": "H71 1.10, H72 1.12, C66 1.53, Co57 2.08"}, "bader_charges_e": {"Co57": 0.18, "Zn65": 0.26, "C67": -0.28}, "moments_muB": {"cell": 115.04, "Co57": 1.76, "Zn65": -0.01, "C67": 0.0}, "work_function_eV": 3.92, "dipole_e_Å": 0.57, "other_bonds_since_the_reactants": "Co54–Zn65 formed"}, {"state": "the path's end", "is": "a minimum", "energy_eV": 0.23, "lengths_Å": {"Zn65–C67": 4.07, "C67–Co57": 2.21}, "bonded_neighbours_Å": {"Co57": "C67 2.21, 9 Co at 2.42 to 2.50", "Zn65": "Co54 2.38, Co53 2.45, Co58 2.49", "C67": "H72 1.12, H71 1.13, C66 1.54, Co61 2.15, Co57 2.21, Co62 2.27"}, "bader_charges_e": {"Co57": 0.15, "Zn65": 0.1, "C67": -0.39}, "moments_muB": {"cell": 115.18, "Co57": 1.81, "Zn65": 0.07, "C67": 0.03}, "work_function_eV": 3.78, "dipole_e_Å": 0.64, "other_bonds_since_the_reactants": "Co54–Zn65, Co61–C67 and Co62–C67 formed, and Co57–Zn65 parted"}]}, "structures": {"about": "Positions in Å of the reacting groups and the atoms that hold them, with the vacuum along +z. The slab is periodic in its plane, so two bonded atoms may be printed a cell apart. The minima and saddles are r²SCAN+rVV10's.", "the path's start": "Co53 -1.23 9.24 11.98; Co54 -2.47 11.38 11.99; Co57 1.22 9.25 12.00; Co58 0.00 11.38 11.99; Co61 3.70 9.25 11.98; Co62 2.46 11.35 11.97; Zn65 -1.24 10.66 14.05; C66 -1.51 8.76 16.19; C67 -1.22 10.24 15.96; H71 -0.23 10.51 16.35; H72 -1.95 10.88 16.47", "the saddle": "Co53 -1.24 9.19 11.91; Co54 -2.42 11.35 12.08; Co57 1.18 9.28 12.40; Co58 0.04 11.42 11.90; Co61 3.69 9.25 11.97; Co62 2.47 11.34 11.96; Zn65 -0.83 10.44 13.89; C66 1.14 7.94 15.12; C67 1.32 9.31 14.47; H71 2.35 9.68 14.58; H72 0.76 10.06 15.09", "the path's end": "Co53 -1.23 9.23 11.98; Co54 -2.50 11.40 11.97; Co57 1.24 9.24 12.11; Co58 -0.02 11.39 12.00; Co61 3.71 9.23 12.03; Co62 2.45 11.35 12.03; Zn65 -1.39 10.69 13.95; C66 1.83 9.09 14.84; C67 2.59 9.86 13.75; H71 3.67 9.59 13.89; H72 2.58 10.94 14.02"}, "run_times": ["search for the lowest product with the learned potential PET-OMat and D3(BJ), 2 runs (79 atoms): 180 to 222 s each on 16 vCPUs (AMD EPYC).", "first guesses at the step's saddles with the learned potential PET-OMat and D3(BJ), 2 runs (79 atoms): 210 to 250 s each on 16 vCPUs (AMD EPYC).", "relaxations with a learned potential, and not DFT, 2 runs (79 atoms): 28 to 35 s each on one shared H100.", "checks of the proposed structures with the learned potential PET-OMat and D3(BJ), 3 runs (79 atoms): 15 to 50 s each on 8 vCPUs (AMD EPYC, Intel Xeon).", "r²SCAN+rVV10 relaxation in our DFT code, with the learned potential PET-OMat choosing the steps, 10 runs (64 to 79 atoms): 420 to 1,502 s each on 16 vCPUs (AMD EPYC, Intel Xeon).", "r²SCAN+rVV10 single point in our DFT code, with a search for lower electronic states, 13 runs (64 to 79 atoms): 298 to 631 s each on 16 vCPUs (AMD EPYC, Intel Xeon, Intel Xeon 6975P-C).", "r²SCAN+rVV10 relaxation of a molecule in our DFT code, with the learned potential PET-MAD choosing the steps (15 atoms): 26 s on 8 vCPUs (AMD EPYC).", "r²SCAN+rVV10 single point of a molecule in our DFT code, with a search for lower electronic states (15 atoms): 30 s on 8 vCPUs (AMD EPYC).", "search for the step's paths with the learned potential PET-OMat and D3(BJ) (79 atoms): 1,134 s on 16 vCPUs (Intel Xeon).", "searches for saddles and their ends with a learned potential, and not DFT, 3 runs (79 atoms): 16 to 81 s each on one shared H100.", "turning groups about their bonds, with no energies: 4 s on 4 vCPUs (AMD EPYC).", "r²SCAN+rVV10 search for saddles and their ends in our DFT code, with the learned potential PET-OMat choosing the steps (79 atoms): 16,967 s on 16 vCPUs (Intel Xeon).", "rev-vdW-DF2 single point in our DFT code, with a search for lower electronic states, 2 runs (79 atoms): 199 to 260 s each on 16 vCPUs (AMD EPYC 9755, Intel Xeon).", "RPBE single point in our DFT code, with a search for lower electronic states, 2 runs (79 atoms): 152 to 180 s each on 16 vCPUs (AMD EPYC).", "rev-vdW-DF2 single points on 2 structures in our DFT code, with a search for lower electronic states (79 atoms): 312 s on 16 vCPUs (AMD EPYC).", "RPBE single points on 2 structures in our DFT code, with a search for lower electronic states (79 atoms): 659 s on 16 vCPUs (Intel Xeon).", "r²SCAN+rVV10 force constants by finite differences in our DFT code, 3 runs (79 atoms): 3,014 to 5,264 s each on 16 vCPUs (AMD EPYC, Intel Xeon)."]}